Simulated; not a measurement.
{"material": "amorphous Y₀.₆Hf₀.₄O₁.₄₆N₀.₁₆ on monolayer WS₂", "family": "amorphous insulators on monolayer channels", "design": {"channel": "WS2", "host": "Y", "guest": "Hf", "share": 0.4, "nitrogen": 0.1}, "what": "one cell of amorphous Y₀.₆Hf₀.₄O₁.₄₆N₀.₁₆", "formula": "Hf15Y22N6O54", "method": "Quenched from the melt with the learned potential PET-MAD, which also gave the vibrations, and relaxed with its cell in r²SCAN (our DFT code). The gap with vibrations is from one snapshot, so its difference from the gap at rest is noisy. A gap is at Γ. It passes over one filled level for every 20 anions, and up to as many empty ones that are spread over fewer than ten atoms. The optical permittivity is from r²SCAN in VASP.", "check_against_measurements": {"summary": "This method failed its check, against 20 barriers for holes by photoemission on MoS₂ and WS₂ of one or more layers. A change of insulator was 1.31 eV off (root mean square), where 0.5 was allowed and predicting no change gives 1.28. The values were 1.0 eV off, and the worst, one each of TiO₂ and ZnO, 2.5 eV. Three changes of channel on silica were 0.95 eV off, against 0.57. Six conduction edges by internal photoemission were from 0.4 eV too low to 1.4 eV too high. These figures are from before hydrogen was tethered to the anions in the melt. The channel's gap, which the barrier for electrons subtracts, is unchecked, as are the density, the permittivity and the bonds.", "properties": {}}, "caveats": ["By our own rule, a cell is partly crystallised if its cations' strongest Bragg peak is over half a perfect crystal's. Glassy ones have 0.15 to 0.4 of it, and some lie between.", "The hybrid's gaps of these glasses can miss those of real films by about 2 eV either way. Silica's is 9.9 eV against a measured 8.9 (Afanas'ev and Stesmans, 2000)."], "quench_ps": 13.8, "partly_crystallised": false, "density_g_cm3": 6.751, "optical_permittivity_zz": 4.206, "gap_ev": {"r2scan": 3.603, "hse06": 4.432, "dielectric_dependent_pbe0": 5.068, "dielectric_dependent_pbe0_with_vibrations": 4.937}, "cations": {"Hf": {"anions_around": 5.933, "median_bond_angstrom": 2.1}, "Y": {"anions_around": 6.545, "median_bond_angstrom": 2.309}}, "largest_force_left_ev_angstrom": 0.031, "structure_from_learned_potential": {"lattice_angstrom": [[11.182, 0.0, 0.0], [0.0, 11.182, 0.0], [0.0, 0.0, 11.182]], "sites_fractional": [["O", 0.59, 0.5758, 0.3526], ["O", 0.3452, 0.6976, 0.8084], ["O", 0.2822, 0.9523, 0.0224], ["O", 0.5727, 0.1141, 0.0772], ["Hf", 0.5313, 0.0707, 0.6967], ["Y", 0.7237, 0.4606, 0.2226], ["O", 0.8338, 0.7468, 0.6461], ["Hf", 0.3018, 0.798, 0.1545], ["Y", 0.572, 0.2418, 0.3937], ["O", 0.9342, 0.9879, 0.6187], ["O", 0.7765, 0.285, 0.3563], ["Hf", 0.7163, 0.1803, 0.9854], ["O", 0.3687, 0.6703, 0.2627], ["O", 0.1929, 0.0814, 0.4318], ["O", 0.8599, 0.5611, 0.9204], ["Hf", 0.0007, 0.8222, 0.6017], ["Y", 0.7047, 0.6316, 0.4992], ["O", 0.2355, 0.8675, 0.3096], ["Hf", 0.9046, 0.6963, 0.2983], ["Y", 0.4131, 0.4921, 0.3205], ["O", 0.4432, 0.75, 0.0434], ["O", 0.314, 0.1985, 0.968], ["Y", 0.4598, 0.5911, 0.9309], ["N", 0.8453, 0.5479, 0.3819], ["Y", 0.1801, 0.6729, 0.4195], ["Y", 0.4071, 0.7761, 0.6489], ["Y", 0.927, 0.1294, 0.759], ["O", 0.7369, 0.7846, 0.3382], ["Hf", 0.9009, 0.2108, 0.2319], ["O", 0.8023, 0.053, 0.8902], ["O", 0.0708, 0.4664, 0.0596], ["O", 0.5916, 0.7427, 0.6179], ["O", 0.2117, 0.3497, 0.5866], ["Hf", 0.69, 0.8226, 0.7443], ["Y", 0.5016, 0.9387, 0.0068], ["Y", 0.2324, 0.0472, 0.6157], ["Y", 0.0202, 0.6525, 0.0435], ["N", 0.586, 0.1899, 0.831], ["Hf", 0.1622, 0.1007, 0.0041], ["O", 0.282, 0.371, 0.2087], ["O", 0.0493, 0.98, 0.92], ["Y", 0.1956, 0.8113, 0.8657], ["Y", 0.4144, 0.9946, 0.3697], ["Hf", 0.891, 0.937, 0.0019], ["Y", 0.9032, 0.3845, 0.4756], ["O", 0.6122, 0.2028, 0.587], ["O", 0.799, 0.2864, 0.8432], ["O", 0.1996, 0.7175, 0.0361], ["O", 0.3007, 0.4154, 0.7914], ["O", 0.7665, 0.4733, 0.6249], ["O", 0.8368, 0.6276, 0.1438], ["N", 0.0277, 0.3187, 0.318], ["O", 0.4128, 0.9652, 0.5744], ["O", 0.8853, 0.056, 0.3395], ["O", 0.6894, 0.9812, 0.6597], ["Y", 0.426, 0.2593, 0.1292], ["Hf", 0.3625, 0.4511, 0.6144], ["O", 0.3649, 0.1624, 0.7171], ["O", 0.3544, 0.6159, 0.5456], ["Y", 0.0696, 0.9749, 0.309], ["O", 0.005, 0.8197, 0.4232], ["N", 0.6123, 0.0483, 0.3859], ["O", 0.466, 0.9004, 0.2098], ["O", 0.3939, 0.1755, 0.3123], ["Y", 0.7774, 0.0742, 0.5107], ["O", 0.2192, 0.4874, 0.3889], ["O", 0.4695, 0.3938, 0.984], ["O", 0.953, 0.8474, 0.1482], ["O", 0.5171, 0.4079, 0.7146], ["O", 0.5492, 0.3641, 0.2392], ["O", 0.8152, 0.8138, 0.8914], ["O", 0.0105, 0.4136, 0.758], ["O", 0.8207, 0.0691, 0.1114], ["O", 0.1029, 0.1619, 0.6898], ["O", 0.0556, 0.6467, 0.5829], ["O", 0.6117, 0.5817, 0.0865], ["Hf", 0.6906, 0.3218, 0.7013], ["Y", 0.5662, 0.7227, 0.2202], ["O", 0.0752, 0.1112, 0.1568], ["O", 0.5232, 0.9157, 0.8062], ["N", 0.0732, 0.6333, 0.2532], ["Hf", 0.1181, 0.4554, 0.2331], ["O", 0.4244, 0.3636, 0.4729], ["Y", 0.7171, 0.9634, 0.2469], ["Hf", 0.1525, 0.3168, 0.7571], ["Y", 0.9329, 0.5893, 0.7345], ["Hf", 0.7352, 0.6764, 0.9927], ["N", 0.81, 0.3064, 0.0991], ["O", 0.0675, 0.2296, 0.9098], ["O", 0.6789, 0.8399, 0.0824], ["O", 0.6211, 0.6779, 0.8534], ["Hf", 0.432, 0.2877, 0.8466], ["O", 0.0387, 0.7131, 0.8425], ["O", 0.8406, 0.2361, 0.6116], ["Y", 0.235, 0.2729, 0.3975], ["Y", 0.9327, 0.3789, 0.9564], ["O", 0.1759, 0.8649, 0.6613]]}, "structure_after_r2scan": {"lattice_angstrom": [[10.894, 0.155, -0.222], [0.155, 11.303, 0.201], [-0.222, 0.201, 11.158]], "sites_fractional": [["O", 0.5971, 0.5652, 0.3496], ["O", 0.3411, 0.7128, 0.8115], ["O", 0.2903, 0.9669, 0.0214], ["O", 0.5467, 0.1347, 0.0615], ["Hf", 0.535, 0.0792, 0.6865], ["Y", 0.73, 0.4583, 0.227], ["O", 0.8365, 0.7434, 0.6375], ["Hf", 0.3099, 0.8064, 0.1475], ["Y", 0.569, 0.2374, 0.387], ["O", 0.9712, 0.9873, 0.6111], ["O", 0.7833, 0.275, 0.3739], ["Hf", 0.7036, 0.1995, 0.9903], ["O", 0.3782, 0.6646, 0.2437], ["O", 0.2009, 0.0677, 0.4174], ["O", 0.8803, 0.5791, 0.9179], ["Hf", 0.0156, 0.8106, 0.6106], ["Y", 0.7084, 0.6295, 0.5005], ["O", 0.2469, 0.86, 0.3066], ["Hf", 0.9099, 0.6925, 0.3064], ["Y", 0.4158, 0.4896, 0.3159], ["O", 0.4515, 0.7639, 0.0373], ["O", 0.2756, 0.2273, 0.9366], ["Y", 0.4609, 0.6018, 0.9301], ["N", 0.8625, 0.5382, 0.3858], ["Y", 0.189, 0.6794, 0.4247], ["Y", 0.4069, 0.7875, 0.651], ["Y", 0.9317, 0.0824, 0.7751], ["O", 0.7362, 0.7736, 0.3437], ["Hf", 0.9038, 0.2053, 0.2385], ["O", 0.7924, 0.0713, 0.9065], ["O", 0.0666, 0.4721, 0.0741], ["O", 0.5948, 0.7589, 0.6005], ["O", 0.1333, 0.2504, 0.5906], ["Hf", 0.6968, 0.8247, 0.7326], ["Y", 0.507, 0.9497, 0.9987], ["Y", 0.2185, 0.0514, 0.6122], ["Y", 0.0266, 0.6608, 0.0543], ["N", 0.5841, 0.1965, 0.8203], ["Hf", 0.147, 0.0946, 0.9911], ["O", 0.2737, 0.3824, 0.2189], ["O", 0.0246, 0.9633, 0.9471], ["Y", 0.1917, 0.8394, 0.8542], ["Y", 0.4084, 0.9935, 0.3688], ["Hf", 0.8593, 0.9393, 0.0257], ["Y", 0.9233, 0.3697, 0.4919], ["O", 0.62, 0.2084, 0.5814], ["O", 0.7624, 0.3338, 0.8681], ["O", 0.1958, 0.7409, 0.0264], ["O", 0.2768, 0.4041, 0.7418], ["O", 0.7787, 0.473, 0.6254], ["O", 0.8386, 0.6333, 0.1464], ["N", 0.0318, 0.3103, 0.3261], ["O", 0.4104, 0.9787, 0.5738], ["O", 0.8881, 0.0488, 0.3479], ["O", 0.7175, 0.9927, 0.6739], ["Y", 0.4053, 0.2717, 0.1158], ["Hf", 0.3515, 0.4601, 0.5902], ["O", 0.3639, 0.1711, 0.7028], ["O", 0.3703, 0.6272, 0.5402], ["Y", 0.0681, 0.9629, 0.3054], ["O", 0.0139, 0.8082, 0.423], ["N", 0.6134, 0.047, 0.4001], ["O", 0.4829, 0.9002, 0.2134], ["O", 0.3896, 0.173, 0.2971], ["Y", 0.7907, 0.0876, 0.5152], ["O", 0.2208, 0.4782, 0.4272], ["O", 0.4508, 0.4024, 0.9658], ["O", 0.9463, 0.8521, 0.169], ["O", 0.511, 0.4157, 0.6979], ["O", 0.5433, 0.3646, 0.228], ["O", 0.8145, 0.8222, 0.8913], ["O", 0.0262, 0.4098, 0.7727], ["O", 0.7933, 0.0753, 0.128], ["O", 0.1494, 0.0728, 0.793], ["O", 0.0693, 0.6349, 0.5805], ["O", 0.6171, 0.5826, 0.0775], ["Hf", 0.6945, 0.326, 0.7018], ["Y", 0.5766, 0.7181, 0.2134], ["O", 0.0649, 0.1111, 0.1518], ["O", 0.5303, 0.9217, 0.7976], ["N", 0.0853, 0.6375, 0.2544], ["Hf", 0.1084, 0.4581, 0.2484], ["O", 0.4163, 0.3507, 0.4699], ["Y", 0.7113, 0.9583, 0.2671], ["Hf", 0.1493, 0.2789, 0.7674], ["Y", 0.9458, 0.5811, 0.7267], ["Hf", 0.7415, 0.6781, 0.9832], ["N", 0.8126, 0.3121, 0.1099], ["O", 0.0249, 0.2163, 0.9026], ["O", 0.6902, 0.8469, 0.0784], ["O", 0.6222, 0.6796, 0.842], ["Hf", 0.4285, 0.2982, 0.8248], ["O", 0.0381, 0.7473, 0.7902], ["O", 0.8531, 0.2299, 0.6451], ["Y", 0.2308, 0.2567, 0.3962], ["Y", 0.9334, 0.3831, 0.9593], ["O", 0.1999, 0.8554, 0.6376]]}, "run_times": ["r²SCAN and HSE06 on the channel in our DFT code, 2 runs (3 to 12 atoms): 22 to 28 s each on 16 vCPUs (AMD EPYC, Intel Xeon).", "melt, quench and vibrations of the glass with PET-MAD, 6 runs (97 atoms): 1,439 to 2,413 s each on 4 vCPUs (AMD EPYC).", "r²SCAN relaxation of the glass in our DFT code, 6 runs (97 atoms): 101 to 722 s each on 16 vCPUs (AMD EPYC, Intel Xeon).", "levels of the glass in our DFT code, once with HSE06 and twice with dielectric-dependent PBE0, 6 runs (97 atoms): 387 to 1,169 s each on 16 vCPUs (AMD EPYC, Intel Xeon).", "melt and quench of the film with PET-MAD, 16 runs (122 atoms): 1,320 to 3,031 s each on 4 vCPUs (AMD EPYC).", "relaxation of the sheet on the film with PET-MAD and D3, 16 runs (158 atoms): 363 to 605 s each on 4 vCPUs (AMD EPYC).", "r²SCAN+rVV10 relaxation of the stack in our DFT code, 15 runs (158 atoms): 81 to 156 s each on 16 vCPUs (AMD EPYC, Intel Xeon).", "r²SCAN+rVV10 relaxation of the stack in our DFT code, with no result as it stopped with an error, 2 runs: 309 to 461 s each on 16 vCPUs (AMD EPYC)."]}